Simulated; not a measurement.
{"property": "core-level binding energies and their shifts (XPS)", "surface": "hydroxylated monoclinic HfO₂(-111), with 2.3 terminal OH and 2.3 bridging OH per nm²", "species": "BuNH2 (butylamine), adsorbed whole. Its N is bonded to 1 Hf of the surface. It donates 1 hydrogen bond.", "structure_from": "r²SCAN+rVV10 in our DFT code relaxed it, after a search with a learned potential. It's the lowest structure found in which the adsorbate stays whole, and its reactions, which may lead lower, weren't searched for. In that functional it lies at -1.76 eV from the clean slab and the free adsorbate.", "series": ["Core levels after adsorption of ammonia and the primary amines, RNH2, on hydroxylated monoclinic HfO₂(-111), with 2.3 terminal OH and 2.3 bridging OH per nm², changing the group R", "Core levels after adsorption of butyl compounds, BuX, on hydroxylated monoclinic HfO₂(-111), with 2.3 terminal OH and 2.3 bridging OH per nm², changing the head group X", "Core levels after adsorption of BuNH2 on hydroxylated crystalline oxides, changing the oxide", "Core levels after adsorption of BuNH2 on the metals, nitrides and oxides that meet in selective deposition, changing the surface"], "slab": "The slab was cut from the bulk crystal, with 3 trilayers, of which the lowest is held. Water was split on it, at places that were sought with the learned potential PET-MAD and ranked in r²SCAN+rVV10. Its back has the same ending, which is held too. Here its cell has 23 H, 78 O, 36 Hf, 4 C and N in all, on 1.31 nm², which makes 0.76 of the added species per nm². A terminal OH can lean over to bridge two Hf at almost no change of energy, so an adsorbate can move it. On the like face of ZrO₂ every OH is bridging.", "definition": "A binding energy is the energy that takes one electron out of that atom's core shell, with the other electrons relaxed and the nuclei held, as in the main line of an X-ray photoelectron spectrum (XPS). It counts from the clean face's vacuum level, with the substrate's own lines held where they are on the clean face, as spectra are aligned in practice. A measured spectrum counts from the sample's Fermi level, and so lies several eV lower, so it's the distances between the lines here, the substrate's included, that compare with one. A shift is this line less the other, so that a positive one is a higher binding energy. Its initial-state part is the change in the depth of the shell's Kohn–Sham level without a hole, and its final-state part is the rest, which is negative where the hole is better screened. Satellites, multiplets and vibrations are left out.", "method": "Plane-wave PAW DFT in VASP 6.6.1, in r²SCAN, HSE06 and PBEsol, all on that one structure, with a cutoff of 450 eV, real-space projectors, Gaussian smearing of 0.05 eV, the Γ point, and the Coulomb kernel cut off across the vacuum. The PAW files are H, O, Hf_sv_GW, C and N_GW. Each energy is the difference of two self-consistent total energies, with and without the hole (ΔSCF). The hole is spherical and has no spin, and the rest of the core is frozen. The runs have no spin. The electron leaves the slab. Our own classical correction turns the thin slab, with a hole in every cell, into a thick solid with one hole. It treats the hole as a charge in a layered dielectric (after Komsa and Pasquarello, Phys. Rev. Lett. 110, 095505, 2013), whose permittivity is the slab's own answer to a field in r²SCAN. With a hole the bands' fillings are held, with few or no empty bands, so VASP's warnings of too few bands and of their order are expected. The energy is minimised until a step gains under 3 meV, or for at most 16 steps (twice, if those still gain over 30), in PBEsol from the ground state's orbitals, and then in each other functional from the last one's. That aims at the state which grows out of the ground state, though where the hole pulls an empty level down, electrons can drift into it. Charges are Bader's, from critic2, and count the hole's own. They're only a rough guide to a shift, since a hole makes its atom's basin swell, and the border between two atoms of one element moves easily. So a species' gain of Bader electrons overstates what the hole draws from the slab, most of all where its atom is bonded to the surface. A bond here is a distance within about 0.4 Å of the sum of two covalent radii.", "scale": "The calculation gives only differences, so each functional is made to match one measured line of each element, which no shift depends on: N 1s at 405.52 eV in NH3 gas (as given by Jana and Herbert, 2023); C 1s at 290.84 eV in CH4 gas (as given by Wang and Chong, 2025); Hf 4f7/2 at 14.2 eV from the Fermi level in hafnium (as given by the X-Ray Data Booklet), with HSE06 made to match r²SCAN on HfCl4 gas instead; O 1s at 539.9 eV in H2O gas (as given by Ozaki et al., 2016). ", "known_errors": "Our lab check was on OH, water and small molecules on oxides, half of them on TiO₂. r²SCAN missed 14 measured shifts between two lines of one element in one sample by 0.30 eV on average, or 11% of their mean size (HSE06 by 0.31 eV and PBEsol by 0.29 eV), and by 1.1 at most, and had the right sign in 14 of the 14 of 0.2 eV or more. It missed 4 distances between lines of unlike elements by 0.34 eV on average, or 0.16% (HSE06 by 0.26 eV and PBEsol by 0.53 eV), and by 0.5 at most. That met our own marks. It had no case like this one, with such a species on this sort of substrate, so these values' errors may be larger. A transition metal's own line in a compound is less sure: r²SCAN missed 6 measured shifts of Ti, Cr, Fe and Co between gases by 0.45 eV on average, or 18% (HSE06 by 0.30 eV). The scale of Hf is set in a metallic crystal, and carries over to other materials less well. On such scales r²SCAN's binding energies of gases were off from measurements by -0.1 to +0.1 eV for Sn, -1.2 to -0.3 eV for Ti, -1.1 to -0.3 eV for Cr, +0.3 to +0.4 eV for Fe and +0.2 to +0.9 eV for Co (at most 0.3%), and no other element was tested. A distance between such a line and another element's has that error too, and shifts between like compounds should be surer. On the molecules by which we chose the PAW files, r²SCAN's shifts differed on average from those of all-electron PySCF, whose whole core relaxes, by 0.04 eV for N (1%; 8 molecules; 0.02 eV in the final-state part alone), 0.05 eV for C (1%; 10 molecules; 0.03 eV in the final-state part alone), 0.04 eV for Hf (2%; 3 molecules; 0.25 eV in the final-state part alone) and 0.03 eV for O (2%; 8 molecules; 0.05 eV in the final-state part alone). In tests on a few insulators and semiconductors, a line moved by 0.03 eV on average and 0.16 at most with the holes twice as far apart, at the same coverage (21 holes, in PBEsol); by 0.03 eV on average and 0.10 at most with a thicker slab (9 holes, in PBEsol); by 0.01 eV on average and 0.08 at most with a finer k-mesh (15 holes, in PBEsol); by 0.03 eV on average and 0.13 at most with a cutoff of 600 eV and exact projectors (9 holes, in r²SCAN). Between our thin slabs of one compound, the distance of the substrate's own lines from each other varies by up to about 0.4 eV (0.7 in SrTiO₃). No shift of a surface species from a free molecule was checked against measurements, and such a one also has the error of the face's vacuum level. The lines are for this coverage, and include the field of the species in the other cells. In three PBEsol tests outside metals, a quarter of the coverage moved a line by 0.14 to 0.37 eV, or 14 to 27% of the species' change to the vacuum level. A line also depends on its structure: bonds 0.02 Å shorter moved one molecule's Hf 4f by 0.22 eV.", "substrate": {"about": "Its own lines are of a hole on one atom near the clean slab's middle, which is only 5 Å under its outermost atoms, moved by their initial-state shifts to the mean of that element's atoms there.", "binding_energy_eV": {"Hf 4f7/2": {"r²SCAN": 21.33, "HSE06": 21.31, "PBEsol": 20.97}, "O 1s": {"r²SCAN": 535.2, "HSE06": 535.2, "PBEsol": 535.35}}, "standard_deviation_of_those_atoms'_levels_in_r²SCAN_eV": {"Hf": 0.05, "O": 0.21}, "electronic_permittivity_in_the_slab's_middle_in_r²SCAN": 4.5, "change_of_the_vacuum_level_from_the_clean_face's_in_r²SCAN_eV": -0.58}, "lines": [{"line": "N 1s", "atom": "N1", "which_is": "N in BuNH2, bonded to 2 H and C, and to Hf of the surface", "atoms_like_it_with_itself": 1, "bond_lengths_ang": {"H": [1.02, 1.03], "C": [1.48], "surface Hf": [2.36]}, "hydrogen_bonds": ["donated to O, 1.94 Å from the H"], "height_over_the_clean_face's_outermost_heavy_atom_ang": 0.5, "binding_energy_eV": {"r²SCAN": 404.56, "HSE06": 404.61, "PBEsol": 404.55}, "shifts": [{"from": "free BuNH2's N bonded to 2 H and C", "eV": {"r²SCAN": -0.2, "HSE06": -0.18, "PBEsol": -0.25}, "initial-state_part_in_r²SCAN_eV": 1.49, "final-state_part_in_r²SCAN_eV": -1.69}], "in_r²SCAN": {"bader_charge_without_and_with_the_hole_e": [-1.28, -1.27], "species'_gain_of_bader_electrons_with_the_hole": 0.18, "correction_for_the_hole's_images_already_included_eV": 2.62}}, {"line": "C 1s", "atom": "C2", "which_is": "C in BuNH2, bonded to 2 H, N and C", "atoms_like_it_with_itself": 1, "bond_lengths_ang": {"H": [1.09, 1.1], "N": [1.48], "C": [1.52]}, "height_over_the_clean_face's_outermost_heavy_atom_ang": 1.5, "binding_energy_eV": {"r²SCAN": 291.04, "HSE06": 291.1, "PBEsol": 291.01}, "shifts": [{"from": "free BuNH2's C bonded to 2 H, N and C", "eV": {"r²SCAN": -0.22, "HSE06": -0.19, "PBEsol": -0.29}, "initial-state_part_in_r²SCAN_eV": 1.01, "final-state_part_in_r²SCAN_eV": -1.23}], "in_r²SCAN": {"bader_charge_without_and_with_the_hole_e": [0.31, -0.74], "species'_gain_of_bader_electrons_with_the_hole": 0.13, "correction_for_the_hole's_images_already_included_eV": 2.78}}, {"line": "C 1s", "atom": "C3", "which_is": "C in BuNH2, bonded to 2 H and 2 C", "atoms_like_it_with_itself": 2, "bond_lengths_ang": {"H": [1.1, 1.1], "C": [1.52, 1.52]}, "height_over_the_clean_face's_outermost_heavy_atom_ang": 2.2, "binding_energy_eV": {"r²SCAN": 290.21, "HSE06": 290.25, "PBEsol": 290.2}, "shifts": [{"from": "free BuNH2's C bonded to 2 H and 2 C (the one at 290.58 eV in r²SCAN, 1.52 and 1.52 Å from its heavy neighbours)", "eV": {"HSE06": -0.36, "PBEsol": -0.44}, "initial-state_part_in_r²SCAN_eV": 0.62, "final-state_part_in_r²SCAN_eV": -0.99}], "in_r²SCAN": {"bader_charge_without_and_with_the_hole_e": [0.06, -1.07], "species'_gain_of_bader_electrons_with_the_hole": 0.08, "range_of_the_like_atoms'_initial-state_shifts_from_this_one_eV": [0.0, 0.16], "correction_for_the_hole's_images_already_included_eV": 2.91}}, {"line": "C 1s", "atom": "C4", "which_is": "C in BuNH2, bonded to 3 H and C", "atoms_like_it_with_itself": 1, "bond_lengths_ang": {"H": [1.09, 1.09, 1.1], "C": [1.52]}, "height_over_the_clean_face's_outermost_heavy_atom_ang": 2.4, "binding_energy_eV": {"r²SCAN": 290.13, "HSE06": 290.16, "PBEsol": 290.1}, "shifts": [{"from": "free BuNH2's C bonded to 3 H and C", "eV": {"r²SCAN": -0.42, "HSE06": -0.41, "PBEsol": -0.49}, "initial-state_part_in_r²SCAN_eV": 0.58, "final-state_part_in_r²SCAN_eV": -1.0}], "in_r²SCAN": {"bader_charge_without_and_with_the_hole_e": [0.04, -1.1], "species'_gain_of_bader_electrons_with_the_hole": 0.07, "correction_for_the_hole's_images_already_included_eV": 2.95}}, {"line": "Hf 4f7/2", "atom": "Hf5", "which_is": "surface Hf bonded to 6 O, and to N of the species", "atoms_like_it_with_itself": 1, "bond_lengths_ang": {"O": [2.07, 2.12, 2.13, 2.15, 2.18, 2.25], "species N": [2.36]}, "height_over_the_clean_face's_outermost_heavy_atom_ang": -1.8, "binding_energy_eV": {"r²SCAN": 21.4, "HSE06": 21.39, "PBEsol": 21.04}, "shifts": [{"from": "the substrate's own line", "eV": {"r²SCAN": 0.07, "HSE06": 0.08, "PBEsol": 0.06}, "initial-state_part_in_r²SCAN_eV": 0.02, "final-state_part_in_r²SCAN_eV": 0.05}], "in_r²SCAN": {"bader_charge_without_and_with_the_hole_e": [2.65, 2.78], "correction_for_the_hole's_images_already_included_eV": 2.34}}], "agreement_of_the_functionals": {"shifts_whose_sign_they_agree_on": 4, "shifts_whose_sign_they_disagree_on": 0, "other_shifts_within_0.1_eV_of_zero_in_one_or_more": 1, "their_mean_span": "0.07 eV, or 28% of the shifts' mean size"}, "clean_face's_top_atoms'_binding_energies_in_r²SCAN_eV": ["Hf bonded to 7 O, 1.9 Å deep: 21.28", "Hf bonded to 7 O, 2.2 Å deep: 21.59", "Hf bonded to 6 O, 1.9 Å deep: 21.52"], "structure": {"about": "In Å, with z along the outward normal. The atoms with lines are numbered, and the rest of the species and the slab's nearest atoms follow.", "cell_ang": [[11.87, 0.0, 0.0], [-4.945, 11.033, 0.0], [0.0, 0.0, 24.0]], "atoms": ["N1 0.00 0.00 0.00", "C2 -0.98 -0.54 0.98", "C3 -1.98 -2.78 1.66", "C4 -1.70 -4.26 1.89", "Hf5 -0.54 0.03 -2.30", "C -0.74 -2.02 1.21", "H -1.30 -4.72 0.98", "H -0.96 -4.41 2.67", "H -2.61 -4.79 2.17", "H -2.76 -2.65 0.91", "H -2.37 -2.33 2.58", "H -0.36 -2.46 0.28", "H 0.08 -2.16 1.93", "H -1.99 -0.39 0.58", "H -0.91 0.01 1.93", "H 0.22 0.98 0.18", "H 0.88 -0.52 0.07", "O 2.31 -1.73 -0.47", "O -0.48 -0.21 -4.36", "O 1.50 0.60 -2.29", "O -1.80 -1.58 -1.68", "O 0.58 -1.80 -2.44", "O -0.98 2.11 -1.82", "O -2.59 0.47 -3.11", "H -3.18 -5.56 0.05", "H 1.53 -3.43 -0.73", "H -2.55 1.84 0.05", "H -4.09 0.28 -0.74", "H 3.14 -1.78 0.00", "O 1.01 -4.16 -1.13", "Hf -0.68 -3.40 -2.21", "O -3.33 1.85 -0.49", "O -1.62 -5.29 -1.81", "O -5.28 -7.84 -1.12", "O -3.98 -5.52 -0.49", "Hf 2.57 -1.25 -2.46", "O -4.61 -0.48 -1.13", "Hf -3.56 -1.51 -2.73", "Hf -2.24 0.60 -5.22", "Hf -3.04 2.43 -2.43"]}, "run_times": ["the ground state of a slab in VASP, in PBEsol and then r²SCAN and then HSE06, with its answer to a field (142 atoms): 2,216 s on 16 vCPUs (Intel Xeon).", "a core hole of a slab in VASP, in PBEsol and then r²SCAN and then HSE06, 5 runs (142 atoms): 1,949 to 3,273 s each on 16 vCPUs (AMD EPYC)."]}